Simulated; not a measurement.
{"material": "amorphous Si₅₄Al₃₁P₁₅ oxide", "nominal_atomic_percent": {"Al": 10.62, "O": 65.75, "P": 5.14, "Si": 18.49}, "how_its_cells_were_made": "The learned potential PET-MAD-S 1.6 cooled 6 melts of about 102 atoms (starting temperature 3900 to 4400 K) at 86 to 97 K/ps, with its pressure corrected to DFT's, to 45% of their starting temperature, and then to 300 K in a few ps. VASP, in r²SCAN+rVV10 without spin, then relaxed each glass's atoms and volume at 0 K. Springs kept the hot anions from pairing. So fast a quench leaves more disorder than a real glass has, and the composition may really crystallise or unmix.", "cell": "Number 5 of 5. One cell's values scatter about the glass's.", "atoms_in_the_cell": {"Al": 11, "O": 67, "P": 5, "Si": 19}, "structure": {"method": "A learned potential's quench, last relaxed in r²SCAN+rVV10 by our DFT code.", "cubic_cell_side_angstrom": 11.388, "positions_angstrom": {"Al": [[7.5, 11.22, 5.82], [3.06, 1.93, 7.39], [0.5, 5.86, 3.01], [2.15, 8.85, 10.1], [5.57, 4.59, 0.62], [7.61, 0.52, 2.55], [9.95, 9.32, 4.04], [5.6, 1.39, 0.99], [5.87, 5.08, 4.33], [10.35, 10.48, 1.37], [10.29, 5.92, 7.63]], "O": [[1.68, 6.01, 1.67], [1.55, 1.98, 8.28], [5.21, 0.66, 10.89], [2.39, 1.1, 0.85], [10.14, 1.74, 7.08], [0.79, 0.65, 10.42], [10.28, 6.35, 2.56], [5.9, 11.3, 1.96], [10.82, 1.83, 4.11], [7.09, 2.07, 1.88], [0.17, 6.46, 6.67], [6.73, 0.72, 8.88], [10.86, 8.55, 5.26], [3.33, 1.07, 5.92], [6.91, 11.32, 4.12], [1.22, 6.81, 4.25], [10.08, 8.89, 2.21], [6.89, 5.32, 8.13], [1.47, 3.09, 10.84], [8.4, 2.71, 8.55], [0.24, 4.22, 3.45], [9.98, 10.49, 11.03], [4.19, 10.86, 4.01], [4.47, 5.08, 8.5], [9.68, 7.32, 0.19], [6.02, 4.31, 10.3], [5.16, 5.02, 5.91], [7.05, 3.84, 3.92], [9.06, 0.05, 1.99], [0.53, 9.16, 9.76], [10.69, 2.62, 9.4], [6.55, 6.66, 4.21], [4.81, 3.0, 1.17], [10.09, 4.17, 7.47], [2.67, 10.41, 10.84], [2.67, 7.7, 11.28], [4.22, 5.68, 0.59], [0.76, 10.62, 1.11], [8.65, 6.73, 7.29], [9.45, 8.7, 9.24], [1.81, 0.68, 3.8], [9.25, 3.32, 2.54], [8.28, 8.84, 4.28], [3.09, 6.38, 6.85], [3.09, 3.62, 6.9], [7.86, 7.5, 2.08], [5.89, 8.97, 3.22], [10.96, 10.69, 3.56], [9.2, 10.92, 5.98], [10.42, 6.2, 9.32], [6.46, 10.07, 6.56], [4.11, 1.11, 8.53], [5.17, 10.05, 8.92], [4.53, 4.65, 3.21], [4.08, 1.98, 3.48], [2.81, 8.13, 8.63], [1.88, 8.42, 6.28], [2.46, 3.45, 1.97], [6.41, 7.8, 7.97], [5.94, 3.11, 8.09], [0.1, 2.34, 1.61], [7.25, 1.46, 6.41], [4.31, 8.61, 6.77], [0.35, 0.12, 5.95], [7.88, 6.84, 9.73], [7.1, 4.63, 1.39], [10.51, 10.92, 8.35]], "P": [[1.65, 11.31, 0.12], [7.5, 6.77, 8.24], [3.0, 7.89, 7.16], [5.81, 4.44, 8.83], [9.87, 2.83, 8.1]], "Si": [[0.3, 0.47, 4.35], [7.09, 1.93, 7.9], [7.66, 3.57, 2.47], [10.77, 2.98, 2.97], [2.85, 6.44, 0.76], [0.86, 2.12, 9.67], [9.45, 7.44, 1.77], [9.49, 7.28, 10.02], [3.32, 0.82, 4.38], [10.49, 9.89, 9.65], [5.61, 10.52, 3.38], [0.61, 7.51, 5.55], [5.21, 0.29, 9.33], [3.92, 4.95, 6.88], [3.94, 3.32, 2.59], [7.18, 7.94, 3.51], [5.61, 9.24, 7.58], [1.57, 2.56, 1.0], [10.41, 0.1, 6.86]]}}, "density": {"method": "The volume that VASP's r²SCAN+rVV10 gave after the learned potential's quench.", "known_error": "It was 4% from the measured density (root mean square) in 45 oxide glasses and dense films.", "g_per_cm3": 2.31}, "thermal_conductivity": {"method": "Calculated by the harmonic theory of Allen and Feldman, in r²SCAN+rVV10 without spin, by our plane-wave PAW DFT code. That relaxed the cell's atoms again at its volume, to 0.003 eV/Å, and found its force constants by perturbation theory, at 500 eV and Γ. They were interpolated to 4×4×4 wavevectors, with the long-ranged forces of the Born charges. A mode's diffusivity sums its couplings to the others by the heat flux, and we gave that sum's delta function a Gaussian's standard deviation of 1.5 meV, which is four spacings of the lower half of the modes. The modes have Bose–Einstein statistics, and the structure is frozen at every temperature. Anharmonicity, the long free paths of sound waves, any electrons' heat and a film's interfaces are left out.", "known_error": "It usually reads low, and it failed its check on films. For about 55 bulk oxide glasses at room temperature, it gave a median 0.8 of the measured value, and 0.65 to 1.1 for eight in ten. About a quarter of those were measured as diffusivities, which we multiplied by our own heat capacities. For 19 oxide and nitride films the median was 0.8 too, but that range was 0.5 to 1.6, and it predicted the changes between one laboratory's films no better than assuming none. In–Zn and In–Ga–Zn oxides read 0.45 to 0.75, and no oxide of Hf or Zr could be checked. Other temperatures are nearly unchecked, and the cold values can be much lower still, as Si₃N₄'s was at 100 K.", "at_300_k_w_per_m_k": 0.981, "along_x_y_and_z_at_300_k_w_per_m_k": [0.958, 1.07, 0.92], "by_temperature_w_per_m_k": {"100 K": 0.507, "150 K": 0.693, "200 K": 0.82, "250 K": 0.912, "300 K": 0.981, "400 K": 1.08, "500 K": 1.14, "600 K": 1.18}}, "dielectric_response": {"method": "Perturbation theory in r²SCAN+rVV10 by our DFT code, on a shifted 2×2×2 mesh, with the ions' part from the harmonic modes at Γ. One soft mode can dominate that part in a cell.", "known_error": "These weren't themselves checked against measurements. In 356 oxide cells both constants were a median 2% above those of a method in VASP, whose static constant erred by about 25% against measured oxides. That one was 1.6 to 1.8 times too high for five of nine films with much La or Zr, and only 0.4 to 0.6 of the four highest measured constants, those of Nb₂O₅, SrTa₂O₆, LaLuO₃ and a bismuth borate.", "electronic_dielectric_constant": 2.23, "static_dielectric_constant": 4.39, "mean_born_charges_e": {"Al": 2.76, "O": -1.61, "P": 3.59, "Si": 3.15}}, "notes_on_the_results": {"remarks": ["One melt gave no relaxation. The relaxation stalled."]}, "run_times": ["r²SCAN+rVV10 relaxation, perturbation theory with a field and Allen–Feldman sums in our DFT code (102 atoms): 393 s on 16 vCPUs (AMD EPYC)."]}